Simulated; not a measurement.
{"formula": "La2PtCu3", "space_group": "Fmmm", "property": "plasma frequency and Fermi velocity", "method": {"name": "r²SCAN", "program": "The DFT code and BoltzTraP2 26.3.1", "known_error": "In our tests on 28 metals, its plasma frequencies missed the measured ones by 13% in the median and were mostly too high, most of all in the magnets Fe and FeSn, at 1.7 and 2.6 times the measured."}, "notes": ["BoltzTraP2 interpolated the bands from 942 irreducible k-points. The sums over the Fermi surface are at 300 K, without spin–orbit coupling. The plasma frequency is Drude's, unscreened. All electrons are taken to have one mean free path λ, which isn't calculated. Correlations that make electrons heavier are left out."], "structure": {"cell": {"a": 7.784, "b": 8.709, "c": 14.924}, "sites": [["La", "8f", 0.25, 0.25, 0.25], ["La", "8g", 0.2464, 0, 0], ["Pt", "8i", 0, 0, 0.1658], ["Cu", "8i", 0, 0, 0.3376], ["Cu", "16m", 0, 0.2425, 0.4186]], "relaxed_in": "r²SCAN", "starting_structure": "a calculated one from the Alexandria database"}, "values": {"plasma_frequency_eV": 4.24, "rms_fermi_velocity_1e5_m_per_s": 4.28, "resistivity_times_mean_free_path_1e-16_ohm_m2": 12.9, "lowest_plasma_frequency_eV": 3.69, "highest_plasma_frequency_eV": 4.54, "resistivity_times_mean_free_path_along_best_axis_1e-16_ohm_m2": 11.4, "resistivity_times_mean_free_path_along_worst_axis_1e-16_ohm_m2": 16.1}, "ground_state": {"method": "r²SCAN", "program": "dft", "energy_above_hull_meV_per_atom": 26, "magnetic_order": "none"}, "notes_on_the_results": {"notes": ["The plasma frequency is 4.54 eV along b, 4.44 along c and 3.69 along a, with a root mean square of 4.24. On their own k-mesh, these sums have 0.79 states per eV and atom at the Fermi level.", "The resistivity times λ is 11.4 × 10⁻¹⁶ Ω m² along b, 12.1 along c and 16.1 along a, with a harmonic mean of 12.9."]}, "run_times": {"this_property": ["r²SCAN single point with band energies, 8 runs (12 atoms, 192 k-points): from 14 s (bands at 62 k-points) to 46 s (bands at 320 k-points) on 16 vCPUs (AMD EPYC), summing to 4.3 min.", "BoltzTraP2, band interpolation and Boltzmann transport, 4 runs (12 atoms, 7 bands): from 4 s (152 irreducible k-points) to 10 s (942 irreducible k-points) on 4 vCPUs, summing to 24 s.", "Together these used 71 vCPU-minutes."]}}